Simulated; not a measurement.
{"formula": "Ca4In3Ge", "space_group": "P4/mmm", "property": "plasma frequency and Fermi velocity", "method": {"name": "r²SCAN", "program": "The DFT code and BoltzTraP2 26.3.1", "known_error": "In our tests on 28 metals, its plasma frequencies missed the measured ones by 13% in the median and were mostly too high, most of all in the magnets Fe and FeSn, at 1.7 and 2.6 times the measured."}, "notes": ["BoltzTraP2 interpolated the bands from 1539 irreducible k-points. The sums over the Fermi surface are at 300 K, without spin–orbit coupling. The plasma frequency is Drude's, unscreened. All electrons are taken to have one mean free path λ, which isn't calculated. Correlations that make electrons heavier are left out."], "values": {"plasma_frequency_eV": 5.64, "rms_fermi_velocity_1e5_m_per_s": 8.78, "resistivity_times_mean_free_path_1e-16_ohm_m2": 13.9, "lowest_plasma_frequency_eV": 5.57, "highest_plasma_frequency_eV": 5.67, "resistivity_times_mean_free_path_along_best_axis_1e-16_ohm_m2": 13.6, "resistivity_times_mean_free_path_along_worst_axis_1e-16_ohm_m2": 14.5}, "structure": {"cell": {"a": 3.759, "c": 15.362}, "sites": [["Ca", "2g", 0, 0, 0.1277], ["Ca", "2g", 0, 0, 0.3884], ["In", "1c", 0.5, 0.5, 0], ["In", "2h", 0.5, 0.5, 0.2552], ["Ge", "1d", 0.5, 0.5, 0.5]], "relaxed_in": "r²SCAN", "starting_structure": "a calculated one from the Alexandria database"}, "ground_state": {"method": "r²SCAN", "program": "dft", "energy_above_hull_meV_per_atom": 74, "magnetic_order": "none"}, "notes_on_the_results": {"notes": ["The plasma frequency is 5.67 eV in the ab plane and 5.57 along c, with a root mean square of 5.64. On their own k-mesh, these sums have 0.43 states per eV and atom at the Fermi level.", "The resistivity times λ is 13.6 × 10⁻¹⁶ Ω m² in the ab plane and 14.5 along c, with a harmonic mean of 13.9."]}, "run_times": {"this_property": ["r²SCAN single point with band energies (8 atoms, 256 k-points, bands at 45 k-points): 17 s on 4 vCPUs (Intel Xeon).", "r²SCAN single point with band energies, 8 runs (8 atoms, 256 k-points): from 7 s (bands at 110 k-points) to 18 s (bands at 1,539 k-points) on 16 vCPUs, summing to 82 s.", "BoltzTraP2, band interpolation and Boltzmann transport, 5 runs (8 atoms, 8 bands): from 10 s (110 irreducible k-points) to 32 s (1,539 irreducible k-points) on 4 vCPUs (AMD EPYC), summing to 89 s.", "Together these used 29 vCPU-minutes."]}}